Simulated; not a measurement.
{"formula": "LaNiSn2", "space_group": "Cmcm", "property": "relaxed structure and formation energy", "method": {"name": "r²SCAN", "program": "dft", "known_error": "On alloys and other crystals with few anions or none in our tests, it missed measured formation enthalpies by 0.05 eV per atom and volumes by 1.5% on average."}, "notes": ["A learned potential took the relaxation's first steps, and DFT finished it. No distortion of lower symmetry was looked for, except any that an order of spins or orbitals brings, so the crystal may be unstable against one.", "The values with spin–orbit coupling rest on a further run, with no atom moved. All the others leave it out.", "The hull is built from a list of measured and predicted phases of these elements, in the same method. Most of those were relaxed by a learned potential and then loosely by DFT, which in a few left the potential's cell as it was.", "In our tests the cohesive energies of 22 transition metals missed by 0.4 eV per atom on average, and a compound carries its elements' errors in proportion.", "The states at the Fermi level are averaged over about 0.1 eV.", "A label such as Sn1 counts that element's sites, in the structure's order.", "The formation energy is relative to double hcp La, ferromagnetic fcc Ni and grey Sn.", "Our list of phases has no other structure of this formula, so none was compared.", "r²SCAN puts grey tin, the reference for Sn, about 0.1 eV per atom too far below white tin, the metal (against the real difference in Mehl et al., arXiv:2010.07168). So a metal's formation energy can be about 0.1 eV too high for each Sn atom, as our fit to measured intermetallics also finds, with a wide scatter. That changes its energy above the hull only where elemental Sn is a competing phase."], "values": {"formation_energy_eV_per_atom": -0.698, "energy_above_hull_meV_per_atom": 0, "cohesive_energy_eV_per_atom": 4.47, "band_gap_eV": 0.0, "states_at_fermi_level_per_eV_per_atom": 0.47, "unenhanced_sommerfeld_coefficient_mJ_per_K2_per_mol_of_atoms": 1.11, "density_g_per_cm3": 7.67, "volume_Å3_per_atom": 23.56, "magnetic_order": "none", "formation_energy_with_spin_orbit_eV_per_atom": -0.699, "band_gap_with_spin_orbit_eV": 0.0, "states_at_fermi_level_with_spin_orbit_per_eV_per_atom": 0.47, "dimensions_of_bonding": 3, "is_polar": false, "nearest_neighbours_Å": {"Ni–Sn": 2.48, "La–Sn": 3.41}, "neighbours": {"La": "10 Sn at 3.41 to 3.65 Å and 4 Ni at 3.48 Å", "Ni": "5 Sn (1 at 2.48 and 4 at 2.58 Å) and 4 La at 3.48 Å", "Sn1": "1 Ni at 2.48 Å, 2 Sn at 2.85 Å and 6 La (4 at 3.41 and 2 at 3.65 Å)", "Sn2": "4 Ni at 2.58 Å, 4 Sn at 3.21 Å and 4 La (2 at 3.42 and 2 at 3.43 Å)"}, "lowest_mixture_of_other_formulas": [{"formula": "La4Ni3Sn8", "space_group": "Pmm2", "share_of_atoms": 0.75, "formation_energy_eV_per_atom": -0.705, "structure_is_from": "the Materials Project"}, {"formula": "LaNi2Sn2", "space_group": "P2_1/m", "share_of_atoms": 0.25, "formation_energy_eV_per_atom": -0.578, "structure_is_from": "OQMD"}], "energy_above_that_mixture_meV_per_atom": -25}, "structure": {"cell": {"a": 4.53, "b": 18.29, "c": 4.549}, "sites": [["La", "4c", 0, 0.1097, 0.25], ["Ni", "4c", 0, 0.3172, 0.25], ["Sn", "4c", 0, 0.453, 0.25], ["Sn", "4c", 0, 0.7496, 0.25]], "relaxed_in": "r²SCAN", "before_relaxation": {"source": "a calculated one from the Materials Project", "space_group": "Cmcm", "cell": {"a": 4.533, "b": 18.281, "c": 4.551}, "sites": [["La", "4c", 0, 0.1097, 0.25], ["Ni", "4c", 0, 0.3171, 0.25], ["Sn", "4c", 0, 0.4528, 0.25], ["Sn", "4c", 0, 0.7494, 0.25]]}}, "measured": ["The measured Debye temperature is 258 K, from the low-temperature heat capacity (from a paper on the web site osti.gov)."], "notes_on_the_results": {"notes": ["The relaxed crystal is itself among the listed phases, one from the Materials Project, and the Materials Project or the COD lists a sample in its space group.", "No lower state came from starting with parallel or opposed spins."]}, "run_times": {"relaxation_and_ground_state": ["r²SCAN single point, 8 runs (8 atoms): from 7 s (288 k-points, light settings) to 49 s (160 k-points, spin-polarised, light settings) on 4 vCPUs (AMD EPYC), summing to 3.7 min.", "r²SCAN single point, 4 runs (16 atoms, spin-polarised, light settings): from 18 s (80 k-points) to 52 s (144 k-points) on 16 vCPUs, summing to 2.2 min.", "r²SCAN relaxation (8 atoms, 216 k-points, 4 steps): 12 s on 16 vCPUs (AMD EPYC).", "r²SCAN single point with band energies (8 atoms, 280 k-points, bands at 220 k-points): 14 s on 16 vCPUs (Intel Xeon).", "r²SCAN single point with density of states (8 atoms, 100 k-points, 800-point k-mesh for the density of states): 24 s on 4 vCPUs (AMD EPYC).", "r²SCAN+SOC single point with density of states (8 atoms, 100 k-points, 800-point k-mesh for the density of states): 2.0 min on 16 vCPUs (Intel Xeon).", "Together these used 91 vCPU-minutes."]}}